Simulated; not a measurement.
{"formula": "BaCa3F8", "space_group": "Pm-3m", "property": "electronic permittivity and Born charges", "method": {"name": "HSE06 perturbation theory, with the ions held, on the structure from r²SCAN", "program": "dft", "known_error": "In our tests of HSE06 on 19 crystals without moments, the electronic permittivity was typically 2% from the measured one, and at worst 35% too low."}, "notes": ["The indices and the reflectance, at normal incidence, hold well below the gap and above the vibrations, and the polarisability is by Clausius and Mossotti's relation.", "Tensors have x along a and y in the plane of a and b, and a Born tensor is that of the atom at its site's listed position, with a row for each direction of the field.", "The structure's stability wasn't tested in HSE06.", "The remaining notes are on the crystal's structure and ground state.", "The gap of a halide in r²SCAN is typically 25 to 35% too narrow, by our tests."], "values": {"electronic_permittivity": 2.16, "refractive_index": 1.47, "principal_refractive_indices": [1.468, 1.468, 1.468], "birefringence": 0.0, "reflectance_below_the_gap": 0.036, "electronic_polarisability_Å3_per_formula_unit": 11.9, "electronic_permittivity_tensor": [[2.16, 0, 0], [0, 2.16, 0], [0, 0, 2.16]], "born_charges_e": [{"site": "Ba", "mean": 2.55}, {"site": "Ca", "mean": 2.36, "tensor": [[2.37, 0, 0], [0, 2.36, 0], [0, 0, 2.36]]}, {"site": "F", "mean": -1.2, "tensor": [[-1.2, -0.04, -0.04], [-0.04, -1.2, -0.04], [-0.04, -0.04, -1.2]]}]}, "structure": {"cell": {"a": 5.643}, "sites": [["Ba", "1a", 0, 0, 0], ["Ca", "3c", 0, 0.5, 0.5], ["F", "8g", 0.2632, 0.2632, 0.2632]], "relaxed_in": "r²SCAN", "starting_structure": "a calculated one from the Alexandria database"}, "ground_state": {"method": "r²SCAN", "program": "dft", "energy_above_hull_meV_per_atom": 57, "magnetic_order": "none"}, "run_times": {"this_property": ["HSE06 single point (12 atoms, 3×3×3 k-mesh): 6 s on 16 vCPUs (Intel Xeon).", "HSE06 DFPT permittivity and Born charges with their ground state (12 atoms, 3×3×3 k-mesh, further k-points of its own for the field's response): 24 s on 16 vCPUs (Intel Xeon).", "Together these used 8.0 vCPU-minutes."]}}